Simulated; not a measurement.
{"formula": "ScAm2NbO6", "space_group": "P2_1/c", "property": "magnetic ordering temperature, exchange couplings and magnons", "method": {"name": "r²SCAN linear response, with a classical Monte Carlo", "program": "The DFT code and UppASD 6.0.2", "known_error": "Our tests had too few crystals with such spins to give its error."}, "notes": ["The spins are turned slightly, with all the electrons free to relax, and the energy is mapped on E = −Σ J e·e over pairs of unit vectors, so a positive J favours parallel spins.", "The response is on a k-mesh of 96 points, with 212 empty bands and a smearing of 0.05 eV.", "The Curie–Weiss temperature is much rougher than an ordering temperature, and can have the wrong sign where couplings compete.", "With the same couplings, quantum spins S would have mean-field and Curie–Weiss temperatures (S + 1)/S times as large as these classical ones.", "The remaining notes are on the crystal's structure and ground state.", "Rough estimates, from structures that learned potentials relaxed, put some other structures of this formula higher, and DFT didn't calculate them.", "Nearly all the compounds of Am from which the hull is built are copies of like elements' compounds, so a missing competing phase is likelier than usual.", "A partly filled 5f shell has several states in r²SCAN, and a calculation can end in one that is up to 0.1 eV per atom above the lowest, with another gap and another ranking of the magnetic orders. In our tests against measurement, r²SCAN bound trivalent americium too weakly, by about 0.8 eV for each Am atom, and tetravalent by 0.4. So it can make americium divalent where it really isn't.", "The ground state's moments on americium are the spins alone, without the orbital moments that spin–orbit coupling brings. In trivalent americium, the usual kind, the orbital moment cancels the spin, so americium may really have no moment.", "r²SCAN puts the filled 5f levels of americium too high and the empty ones too low, so the real gap may be much wider than r²SCAN's, as it was by 1.5 to 2 eV in our tests of three dioxides.", "With spin–orbit coupling a gap in r²SCAN is usually too narrow, so it needn't be nearer the real one than the gap without.", "r²SCAN can choose the wrong magnetic order, or give one to a crystal that really has none."], "caution": "Some of these results are doubtful; see the notes after them.", "structure": {"cell": {"a": 5.643, "b": 5.742, "c": 9.794, "beta": 125.11}, "sites": [["Sc", "2a", 0, 0, 0], ["Am", "4e", 0.264, 0.0502, 0.7504], ["Nb", "2d", 0.5, 0, 0.5], ["O", "4e", 0.1699, 0.0183, 0.2554], ["O", "4e", 0.26, 0.7069, 0.0442], ["O", "4e", 0.3422, 0.218, 0.0476]], "relaxed_in": "r²SCAN", "starting_structure": "a guess, made by putting other elements into another crystal's structure, with its cell estimated from like compounds, by learned potentials and a fit to DFT's volumes"}, "values": {"neel_temperature_K": null}, "ground_state": {"method": "r²SCAN", "program": "dft", "energy_above_hull_meV_per_atom": 0, "magnetic_order": "antiferromagnetic"}, "notes_on_the_results": {"notes": ["Because of the f moments of Am, none of the figures below is given as a value.", "In this calculation it is an insulator, with a gap of 0.26 eV. That is judged on a k-mesh, between whose points so narrow a gap may close. Its spins are Am 6.92 μB, with what they induce around them. Spin–orbit coupling is left out, and the functional describes the f moments of Am badly, so what follows may be far from the truth.", "The chief couplings in meV, each with the first atom's number of such neighbours and how their spins lie: Am–Am −2.69 (2 at 3.92 Å, opposed), −4.14 (1 at 4.05 Å, opposed), −2.00 (1 at 4.05 Å, opposed), −2.72 (2 at 4.13 Å, opposed), +0.90 (2 at 5.64 Å, parallel), +1.13 (2 at 5.74 Å, parallel), −7.83 (1 at 6.54 Å, opposed), −1.76 (1 at 6.54 Å, opposed).", "All of one atom's couplings add up to: Am +35.7 meV. In such a sum each counts as positive where it favours this order. The model fades them out between 7 and 14 Å, and each sum is of the faded ones, though the chief couplings are given whole. In the model, parallel spins lie 29 meV per spin above this order, with the structure held.", "In the model this order is stable against every small turn, so no spiral, canting or other order lies lower.", "In a classical Monte Carlo (UppASD) it orders at 112 K, against 138 K in mean field. The Curie–Weiss temperature is −85 K for these classical spins.", "Magnons, by UppASD's linear spin-wave theory without anisotropy: their band is 12 meV wide, and long waves travel at 4.5 km/s in the fastest direction and 3.6 in the slowest.", "In our tests this response put near neighbours' couplings up to about 4 meV too far in favour of the order that it started from. With couplings as weak as these, that can decide whether the order is stable, and raise its temperature and its magnons' energies and speeds."]}, "run_times": {"this_property": ["r²SCAN single point (20 atoms, 60 k-points, spin-polarised, light settings): 51 s on 16 vCPUs (Intel Xeon).", "r²SCAN single point with exchange couplings (20 atoms, 96 k-points, spin-polarised): 15 min on 16 vCPUs (Intel Xeon).", "UppASD, classical Heisenberg Monte Carlo temperature scan with the model's ground state and spin waves (4 spins and 348 couplings per cell, supercells of some thousands of spins): 26 s on 16 vCPUs (AMD EPYC).", "Together these used 4.3 vCPU-hours."]}}